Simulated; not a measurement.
{"material": "amorphous Y₀.₇Al₀.₃O₁.₀₉N₀.₂₇ on monolayer WS₂", "family": "amorphous insulators on monolayer channels", "design": {"channel": "WS2", "host": "Y", "guest": "Al", "share": 0.3, "nitrogen": 0.2}, "what": "one cell of amorphous Y₀.₇Al₀.₃O₁.₀₉N₀.₂₇", "formula": "Al13Y31N12O48", "method": "Quenched from the melt with the learned potential PET-MAD, which also gave the vibrations, and relaxed with its cell in r²SCAN (our DFT code). The gap with vibrations is from one snapshot, so its difference from the gap at rest is noisy. A gap is at Γ. It passes over one filled level for every 20 anions, and up to as many empty ones that are spread over fewer than ten atoms. The optical permittivity is from r²SCAN in VASP.", "check_against_measurements": {"summary": "This method failed its check, against 20 barriers for holes by photoemission on MoS₂ and WS₂ of one or more layers. A change of insulator was 1.31 eV off (root mean square), where 0.5 was allowed and predicting no change gives 1.28. The values were 1.0 eV off, and the worst, one each of TiO₂ and ZnO, 2.5 eV. Three changes of channel on silica were 0.95 eV off, against 0.57. Six conduction edges by internal photoemission were from 0.4 eV too low to 1.4 eV too high. These figures are from before hydrogen was tethered to the anions in the melt. The channel's gap, which the barrier for electrons subtracts, is unchecked, as are the density, the permittivity and the bonds.", "properties": {}}, "caveats": ["By our own rule, a cell is partly crystallised if its cations' strongest Bragg peak is over half a perfect crystal's. Glassy ones have 0.15 to 0.4 of it, and some lie between.", "The hybrid's gaps of these glasses can miss those of real films by about 2 eV either way. Silica's is 9.9 eV against a measured 8.9 (Afanas'ev and Stesmans, 2000)."], "quench_ps": 13.8, "partly_crystallised": false, "density_g_cm3": 4.243, "optical_permittivity_zz": 3.802, "gap_ev": {"r2scan": 2.61, "hse06": 3.362, "dielectric_dependent_pbe0": 4.178, "dielectric_dependent_pbe0_with_vibrations": 4.087}, "cations": {"Al": {"anions_around": 4.077, "median_bond_angstrom": 1.802}, "Y": {"anions_around": 5.903, "median_bond_angstrom": 2.31}}, "largest_force_left_ev_angstrom": 0.028, "structure_from_learned_potential": {"lattice_angstrom": [[11.716, 0.0, 0.0], [0.0, 11.716, 0.0], [0.0, 0.0, 11.716]], "sites_fractional": [["O", 0.3529, 0.7107, 0.2825], ["Al", 0.7709, 0.2478, 0.2198], ["Y", 0.6669, 0.4887, 0.2833], ["Al", 0.8214, 0.9741, 0.2698], ["O", 0.6245, 0.623, 0.1613], ["O", 0.1637, 0.8849, 0.2987], ["Y", 0.0791, 0.2007, 0.5348], ["Al", 0.3708, 0.3772, 0.2077], ["Al", 0.0153, 0.2028, 0.2321], ["Y", 0.324, 0.9602, 0.5566], ["O", 0.7715, 0.3735, 0.8971], ["N", 0.735, 0.107, 0.2718], ["Y", 0.6163, 0.0698, 0.6883], ["Y", 0.3127, 0.4125, 0.962], ["O", 0.9865, 0.1465, 0.3722], ["O", 0.1013, 0.5464, 0.2963], ["O", 0.4176, 0.2892, 0.0969], ["O", 0.8813, 0.5717, 0.5269], ["Y", 0.1704, 0.4621, 0.624], ["O", 0.4639, 0.303, 0.8645], ["Y", 0.4608, 0.1264, 0.9993], ["Al", 0.4152, 0.7611, 0.4107], ["O", 0.6173, 0.4614, 0.4663], ["O", 0.495, 0.6616, 0.4856], ["N", 0.4259, 0.0703, 0.6649], ["Y", 0.9301, 0.4562, 0.3795], ["O", 0.0644, 0.3452, 0.241], ["Y", 0.58, 0.9956, 0.3044], ["O", 0.8043, 0.3256, 0.3507], ["Y", 0.0725, 0.519, 0.1037], ["N", 0.4382, 0.3729, 0.6068], ["O", 0.7536, 0.7579, 0.4922], ["Y", 0.2405, 0.7883, 0.9335], ["N", 0.2884, 0.5092, 0.7783], ["Y", 0.8599, 0.5373, 0.8765], ["N", 0.3218, 0.8509, 0.7512], ["O", 0.8423, 0.0082, 0.9423], ["Y", 0.1518, 0.1014, 0.9733], ["O", 0.4863, 0.5066, 0.9703], ["Y", 0.6445, 0.7964, 0.8049], ["N", 0.8323, 0.5989, 0.295], ["Y", 0.1755, 0.6981, 0.3743], ["Y", 0.9552, 0.722, 0.6444], ["O", 0.1695, 0.0454, 0.5161], ["Y", 0.8334, 0.1904, 0.9624], ["O", 0.2919, 0.7807, 0.5026], ["Al", 0.1629, 0.4102, 0.3365], ["O", 0.7124, 0.8827, 0.2138], ["O", 0.0001, 0.7485, 0.4458], ["Al", 0.0897, 0.9514, 0.1779], ["O", 0.477, 0.4688, 0.2614], ["N", 0.1549, 0.6161, 0.969], ["Y", 0.3328, 0.8861, 0.1815], ["N", 0.0178, 0.4492, 0.7925], ["O", 0.7119, 0.785, 0.9742], ["O", 0.6767, 0.2387, 0.5784], ["O", 0.9502, 0.9236, 0.2214], ["O", 0.8439, 0.9596, 0.4252], ["O", 0.5342, 0.657, 0.7186], ["Al", 0.4, 0.9801, 0.8012], ["O", 0.9036, 0.5838, 0.0457], ["O", 0.1198, 0.6478, 0.6976], ["O", 0.7995, 0.6622, 0.7453], ["O", 0.6856, 0.3536, 0.1604], ["O", 0.0003, 0.1768, 0.8517], ["Y", 0.8916, 0.0189, 0.7521], ["Y", 0.0308, 0.94, 0.4419], ["Y", 0.6767, 0.9638, 0.0185], ["Y", 0.7808, 0.7084, 0.1344], ["N", 0.1787, 0.9183, 0.0556], ["O", 0.65, 0.1682, 0.0113], ["Al", 0.7427, 0.9041, 0.5302], ["Y", 0.4451, 0.6158, 0.1246], ["O", 0.2524, 0.557, 0.4884], ["Al", 0.0792, 0.3056, 0.8226], ["O", 0.1041, 0.1054, 0.1633], ["Al", 0.139, 0.5618, 0.8277], ["O", 0.1639, 0.2775, 0.6926], ["O", 0.7584, 0.1579, 0.7831], ["O", 0.6626, 0.4402, 0.6877], ["Al", 0.863, 0.6836, 0.4178], ["Y", 0.6697, 0.6086, 0.587], ["O", 0.6426, 0.0125, 0.4897], ["Y", 0.3373, 0.6908, 0.663], ["N", 0.3147, 0.0912, 0.8843], ["Y", 0.7928, 0.1544, 0.4515], ["O", 0.9129, 0.1795, 0.6067], ["O", 0.2809, 0.4759, 0.1343], ["O", 0.4341, 0.9072, 0.384], ["O", 0.2991, 0.3532, 0.3376], ["Y", 0.4842, 0.4803, 0.7727], ["O", 0.0903, 0.3784, 0.4683], ["O", 0.3814, 0.7705, 0.0483], ["O", 0.9875, 0.9035, 0.6314], ["Y", 0.806, 0.3098, 0.7079], ["Y", 0.4179, 0.481, 0.4455], ["Al", 0.5902, 0.3596, 0.5763], ["N", 0.549, 0.9697, 0.8666], ["N", 0.7394, 0.9183, 0.6844], ["O", 0.1634, 0.3031, 0.9484], ["Y", 0.351, 0.2269, 0.7306], ["O", 0.897, 0.227, 0.1388], ["O", 0.4796, 0.0047, 0.146], ["Y", 0.6036, 0.3564, 0.9984]]}, "structure_after_r2scan": {"lattice_angstrom": [[11.564, 0.107, 0.292], [0.107, 11.782, 0.215], [0.292, 0.215, 11.625]], "sites_fractional": [["O", 0.359, 0.7098, 0.286], ["Al", 0.7848, 0.2541, 0.2183], ["Y", 0.68, 0.4872, 0.2801], ["Al", 0.8226, 0.9769, 0.2658], ["O", 0.6231, 0.6309, 0.1739], ["O", 0.166, 0.8838, 0.2942], ["Y", 0.0938, 0.2075, 0.5244], ["Al", 0.3838, 0.3622, 0.2249], ["Al", 0.0285, 0.2062, 0.2239], ["Y", 0.3321, 0.9624, 0.5575], ["O", 0.7646, 0.3634, 0.8958], ["N", 0.7434, 0.1143, 0.2695], ["Y", 0.6148, 0.0697, 0.6844], ["Y", 0.2904, 0.4228, 0.9812], ["O", 0.9983, 0.1498, 0.3678], ["O", 0.1025, 0.5538, 0.301], ["O", 0.4241, 0.2774, 0.112], ["O", 0.8807, 0.573, 0.5251], ["Y", 0.1535, 0.4693, 0.6268], ["O", 0.4567, 0.2992, 0.8717], ["Y", 0.4501, 0.1286, 0.9929], ["Al", 0.4152, 0.7635, 0.4118], ["O", 0.6241, 0.4674, 0.4644], ["O", 0.4886, 0.6626, 0.4943], ["N", 0.4238, 0.076, 0.6632], ["Y", 0.9375, 0.4546, 0.3894], ["O", 0.0689, 0.351, 0.2335], ["Y", 0.5769, 0.0122, 0.299], ["O", 0.8119, 0.3291, 0.3468], ["Y", 0.0309, 0.5355, 0.1224], ["N", 0.4434, 0.3758, 0.6128], ["O", 0.7533, 0.7595, 0.4827], ["Y", 0.2433, 0.7726, 0.9336], ["N", 0.2802, 0.5147, 0.7807], ["Y", 0.8434, 0.5304, 0.8689], ["N", 0.3294, 0.8469, 0.7527], ["O", 0.8439, 0.0042, 0.9422], ["Y", 0.1434, 0.0904, 0.9637], ["O", 0.4743, 0.4999, 0.9801], ["Y", 0.6322, 0.795, 0.8043], ["N", 0.8543, 0.6025, 0.283], ["Y", 0.1762, 0.6993, 0.3797], ["Y", 0.941, 0.7357, 0.6443], ["O", 0.1815, 0.0499, 0.507], ["Y", 0.8293, 0.1849, 0.9661], ["O", 0.2862, 0.7883, 0.5029], ["Al", 0.1778, 0.4176, 0.3116], ["O", 0.7088, 0.8934, 0.2143], ["O", 0.9999, 0.7553, 0.4487], ["Al", 0.0919, 0.9463, 0.1733], ["O", 0.4891, 0.4559, 0.2656], ["N", 0.154, 0.5925, 0.9847], ["Y", 0.337, 0.88, 0.1737], ["N", 0.0132, 0.447, 0.799], ["O", 0.699, 0.7865, 0.9722], ["O", 0.6821, 0.2403, 0.5773], ["O", 0.9484, 0.9199, 0.2082], ["O", 0.8509, 0.9627, 0.4213], ["O", 0.5294, 0.652, 0.7241], ["Al", 0.397, 0.9789, 0.7997], ["O", 0.8819, 0.5928, 0.0301], ["O", 0.0961, 0.6551, 0.7158], ["O", 0.7849, 0.6612, 0.7424], ["O", 0.7001, 0.3578, 0.1524], ["O", 0.9943, 0.1792, 0.8472], ["Y", 0.8917, 0.0195, 0.751], ["Y", 0.0414, 0.9475, 0.4437], ["Y", 0.6645, 0.9636, 0.0119], ["Y", 0.7762, 0.7214, 0.1314], ["N", 0.1794, 0.9065, 0.0474], ["O", 0.6422, 0.1627, 0.0119], ["Al", 0.7414, 0.904, 0.5225], ["Y", 0.4473, 0.6086, 0.134], ["O", 0.2554, 0.5671, 0.501], ["Al", 0.0782, 0.3041, 0.8225], ["O", 0.1139, 0.1002, 0.1573], ["Al", 0.1273, 0.5598, 0.8366], ["O", 0.1614, 0.2832, 0.6859], ["O", 0.7538, 0.1513, 0.7838], ["O", 0.6668, 0.4393, 0.6874], ["Al", 0.8708, 0.6852, 0.4107], ["Y", 0.668, 0.6106, 0.5873], ["O", 0.6404, 0.0136, 0.4861], ["Y", 0.3384, 0.6875, 0.6602], ["N", 0.3106, 0.0866, 0.8821], ["Y", 0.8018, 0.1543, 0.4495], ["O", 0.9211, 0.1823, 0.6007], ["O", 0.2773, 0.4599, 0.1707], ["O", 0.4411, 0.907, 0.3816], ["O", 0.3044, 0.3424, 0.3574], ["Y", 0.4768, 0.4751, 0.7792], ["O", 0.0978, 0.3874, 0.4628], ["O", 0.3835, 0.7588, 0.0456], ["O", 0.9978, 0.9102, 0.6318], ["Y", 0.8073, 0.3028, 0.7089], ["Y", 0.419, 0.4803, 0.4518], ["Al", 0.5975, 0.3637, 0.5781], ["N", 0.5455, 0.9711, 0.862], ["N", 0.7447, 0.9138, 0.6787], ["O", 0.1747, 0.2899, 0.9347], ["Y", 0.3456, 0.231, 0.7357], ["O", 0.9119, 0.2313, 0.1304], ["O", 0.4808, 0.9998, 0.1383], ["Y", 0.5936, 0.3469, 0.0079]]}, "run_times": ["r²SCAN and HSE06 on the channel in our DFT code, 2 runs (3 to 12 atoms): 22 to 28 s each on 16 vCPUs (AMD EPYC, Intel Xeon).", "melt, quench and vibrations of the glass with PET-MAD, 6 runs (104 atoms): 1,314 to 2,002 s each on 4 vCPUs (AMD EPYC, Intel Xeon).", "r²SCAN relaxation of the glass in our DFT code, 6 runs (104 atoms): 103 to 409 s each on 16 vCPUs (AMD EPYC, Intel Xeon).", "levels of the glass in our DFT code, once with HSE06 and twice with dielectric-dependent PBE0, 6 runs (104 atoms): 169 to 601 s each on 16 vCPUs (AMD EPYC, Intel Xeon).", "melt and quench of the film with PET-MAD, 16 runs (130 atoms): 887 to 4,078 s each on 4 vCPUs (AMD EPYC, Intel Xeon).", "relaxation of the sheet on the film with PET-MAD and D3, 16 runs (166 atoms): 434 to 767 s each on 4 vCPUs (AMD EPYC).", "r²SCAN+rVV10 relaxation of the stack in our DFT code, 16 runs (166 atoms): 81 to 273 s each on 16 vCPUs (AMD EPYC, Intel Xeon)."]}